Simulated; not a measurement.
{"formula": "CsOH", "space_group": "Cmc2_1", "property": "relaxed structure and ground state", "method": {"name": "r²SCAN", "program": "dft", "in_general": "The crystal is relaxed with density functional theory in a plane-wave PAW code, using r²SCAN, a meta-GGA functional, with spin. DFT starts from a learned potential's guess (PET-MAD or PET-OMat) where that lies near the starting structure, and from the starting structure too where the guess goes far. A few collinear magnetic orders are tried wherever a moment survives, and the relaxation keeps the starting symmetry unless such an order lowers it. All this is at 0 K, for perfectly ordered crystals, without zero-point energy, spin–orbit coupling, a Hubbard U or long-range dispersion forces.", "caveats": ["At room temperature it is in Cmcm, with each H in one of two places at random. This is an ordered model of it."]}, "structure": {"cell": {"a": 4.334, "b": 11.424, "c": 4.495}, "sites": [["Cs", "4a", 0, 0.1384, 0], ["O", "4a", 0, 0.4058, 0.0311], ["H", "4a", 0, 0.4651, 0.8765]], "relaxed_in": "r²SCAN", "starting_structure": "a calculated one from the Materials Project", "before_relaxation": {"space_group": "Cmc2_1", "cell": {"a": 4.322, "b": 11.383, "c": 4.504}, "sites": [["Cs", "4a", 0, 0.1384, 0], ["O", "4a", 0, 0.4083, 0.0287], ["H", "4a", 0, 0.467, 0.8709]]}}, "values": {"volume_Å3_per_atom": 18.55, "density_g_per_cm3": 4.47, "formation_energy_eV_per_atom": -1.405, "cohesive_energy_eV_per_atom": 3.36, "band_gap_eV": 4.53, "least_direct_gap_eV": 4.55, "magnetic_order": "none"}, "notes_on_the_results": {"notes": ["Relaxed CsOH: space group Cmc2_1, 6 atoms in the primitive cell, 18.55 Å³ per atom, 4.47 g/cm³", "Neighbours: Cs has 7 O (3 at 3.06, 2 at 3.26 and 2 at 3.43 Å). O has 1 H at 0.97 Å and 7 Cs (3 at 3.06, 2 at 3.26 and 2 at 3.43 Å). H has 1 O at 0.97 Å, and faces 1 O at 2.14 Å (O–H···O 179°). The shortest Cs–Cs distance is 3.88 Å.", "Formation energy: −1.405 eV per atom, from bcc Cs (space group Im-3m), O₂ molecules and H₂ molecules.", "Magnetism: no moments survive from a start with parallel spins.", "Band gap (r²SCAN): 4.53 eV, indirect, from Γ to the zone-boundary point k = (0, 1, 0). The least direct gap is 4.55 eV, at Γ. Here k is in the reciprocal axes of the conventional cell."]}, "run_times": {"this_calculation": ["r²SCAN single point, 2 runs (6 atoms): 8 s (96 k-points, spin-polarised) and 11 s (420 k-points) on 4 vCPUs (Intel Xeon).", "r²SCAN relaxation (6 atoms, 96 k-points, 5 steps): 10 s on 4 vCPUs (Intel Xeon).", "r²SCAN single point with band energies, 2 runs (6 atoms, 96 k-points): 6 s (bands at 18 k-points) and 9 s (bands at 104 k-points) on 4 vCPUs (Intel Xeon).", "Together these used 2.9 vCPU-minutes."]}}